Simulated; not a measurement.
{"formula": "C24H22O12P4Rb2", "space_group": "P-1", "property": "Bader charges", "method": {"name": "r²SCAN+rVV10, with Bader's analysis of the density", "program": "our DFT code", "known_error": "In our tests on over 100 crystals, our DFT code's and VASP's mean charges of an element differed by 0.01 e in the median, and by about 0.3 e at most, in perchlorates, where our DFT code's match a calculation with all the electrons."}, "notes": ["Sites are numbered by element in the order of the structure's list, and are given only where an element's atoms differ by 0.05 e or more.", "A Bader charge is not an oxidation state: in a salt it's usually smaller, and in an alloy it also counts how the atoms share the space.", "Our own script averages the atoms' charges, and gives any maximum of the density on a bond between two like atoms of a non-metal or metalloid to those atoms.", "The remaining notes are on the crystal's structure and ground state.", "The gap in r²SCAN+rVV10 is typically 20 to 30% too narrow, by our tests."], "values": {"mean_charges_e": {"Rb": 0.91, "H": 0.23, "C": -0.15, "P": 3.68, "O": -1.51}, "charges_of_unlike_sites_e": {"H1": 0.67, "H2": 0.08, "H3": 0.08, "H4": 0.05, "H5": 0.06, "H6": 0.06, "H7": 0.08, "H8": 0.05, "H9": 0.66, "H10": 0.08, "H11": 0.67, "C1": -0.03, "C2": -0.02, "C3": -0.04, "C4": -0.71, "C5": -0.03, "C6": -0.05, "C7": -0.04, "C8": -0.04, "C9": -0.71, "C10": -0.04, "C11": -0.03, "C12": -0.02, "O1": -1.5, "O2": -1.53, "O3": -1.48, "O4": -1.54, "O5": -1.51, "O6": -1.52}, "mean_basin_volumes_Å3": {"Rb": 25.9, "H": 4.7, "C": 11.3, "P": 3.5, "O": 17.7}}, "structure": {"cell": {"a": 5.887, "b": 7.544, "c": 15.11, "alpha": 102.46, "beta": 93.81, "gamma": 93.28}, "sites": [["Rb", "2i", 0.2193, 0.2278, 0.486], ["H", "2i", -0.0378, 0.5402, 0.3561], ["H", "2i", 0.033, 0.4721, 0.1792], ["H", "2i", 0.1136, 0.0267, 0.2672], ["H", "2i", 0.1346, 0.3814, 0.0238], ["H", "2i", 0.2407, 0.928, 0.1169], ["H", "2i", 0.217, 0.3092, 0.9004], ["H", "2i", 0.3173, 0.2232, 0.7457], ["H", "2i", 0.3451, 0.8558, 0.9972], ["H", "2i", 0.4045, 1.0085, 0.617], ["H", "2i", 0.4738, 0.7607, 0.8453], ["H", "2i", 0.4318, 0.4341, 0.3628], ["C", "2i", 0.0108, 0.0518, 0.2094], ["C", "2i", 0.04, 0.9717, 0.954], ["C", "2i", 0.0838, 0.9964, 0.1231], ["C", "2i", 0.1905, 0.8595, 0.778], ["C", "2i", 0.198, 0.5203, 0.162], ["C", "2i", 0.2423, 0.8834, 0.9403], ["C", "2i", 0.2568, 0.4692, 0.0731], ["C", "2i", 0.3167, 0.8285, 0.854], ["C", "2i", 0.349, 0.6324, 0.2287], ["C", "2i", 0.3821, 0.3595, 0.8848], ["C", "2i", 0.4397, 0.3087, 0.796], ["C", "2i", 0.4682, 0.5277, 0.0474], ["P", "2i", 0.2769, 0.775, 0.6661], ["P", "2i", 0.2819, 0.6985, 0.3447], ["O", "2i", 0.0179, 0.668, 0.3453], ["O", "2i", 0.1094, 0.6207, 0.6162], ["O", "2i", 0.2536, 0.9331, 0.6128], ["O", "2i", 0.3617, 0.8934, 0.3849], ["O", "2i", 0.3981, 0.5716, 0.3993], ["O", "2i", 0.4752, 0.2681, 0.3258]], "relaxed_in": "r²SCAN+rVV10", "starting_structure": "a measured one from the Crystallography Open Database"}, "ground_state": {"method": "r²SCAN+rVV10", "program": "our DFT code", "energy_above_hull_meV_per_atom": 110, "magnetic_order": "none"}, "run_times": {"this_property": ["Our DFT code, r²SCAN+rVV10 single point with Bader charges (64 atoms, 60 k-points): 51 s on 16 vCPUs (AMD EPYC)."]}}